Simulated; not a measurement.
{"formula": "Zr5Ge2Sb", "space_group": "I4/mcm", "property": "electric field gradients and quadrupole couplings", "method": {"name": "r²SCAN", "program": "dft", "known_error": "In our tests on 74 crystals, 83 quadrupole couplings of various elements lay typically 10% from the measured ones, and within 25% four times in five, though small ones can be far off."}, "notes": ["The gradients are for atoms at rest. Vzz is the tensor's principal value of largest size. A coupling is the size of eQVzz/h, for the isotope's tabulated quadrupole moment Q (Stone, IAEA, INDC(NDS)-0833, 2021). A site's number counts its element's sites in the structure's order.", "Spin–orbit coupling is left out, which can move the gradients at and beside Sb. In our tests it moved some heavy elements' by next to nothing, and Bi's in Bi₂Se₃ by over half."], "caution": "Some of these results are doubtful; see the notes after them.", "structure": {"cell": {"a": 7.156, "c": 12.89}, "sites": [["Zr", "4c", 0, 0, 0], ["Zr", "16l", 0.1608, 0.6608, 0.1458], ["Ge", "8h", 0.3627, 0.8627, 0], ["Sb", "4a", 0, 0, 0.25]], "relaxed_in": "r²SCAN", "starting_structure": "a calculated one from the Alexandria database"}, "values": {"sites": {"Zr1": {"Vzz_1e21_V_per_m2": 10.1, "asymmetry": 0.0, "isotope": "91Zr", "quadrupole_coupling_size_MHz": 42.8, "highest_NQR_line_MHz": 12.8}, "Zr2": {"Vzz_1e21_V_per_m2": -2.29, "asymmetry": 0.98, "isotope": "91Zr", "quadrupole_coupling_size_MHz": 9.74, "highest_NQR_line_MHz": 2.58}, "Ge": {"Vzz_1e21_V_per_m2": 8.66, "asymmetry": 0.46, "isotope": "73Ge", "quadrupole_coupling_size_MHz": 41.0, "highest_NQR_line_MHz": 6.72}, "Sb": {"Vzz_1e21_V_per_m2": 6.22, "asymmetry": 0.0, "Vzz_axis": "along c (towards a neighbouring Zr)", "isotope": "121Sb", "quadrupole_coupling_size_MHz": 81.7, "highest_NQR_line_MHz": 24.5}}}, "ground_state": {"method": "r²SCAN", "program": "dft", "energy_above_hull_meV_per_atom": 0, "magnetic_order": "none"}, "notes_on_the_results": {"notes": ["By Löwdin's projections, Sb's p orbital along the axis of Vzz holds 1.23 electrons, and the two across it 1.25 each on average. These counts move charge from anions to cations, so they compare only between sites with like neighbours, and to about 0.03 electron. In our tests an imbalance of under 0.2 electron followed the gradient poorly.", "At Zr1, Zr2 and Ge, a coarser mesh of k-points may change the gradient by up to a quarter, or by 0.04 × 10²¹ V/m² where it is small.", "Where the asymmetry is near 1, Vzz's sign and axis say little."]}, "run_times": {"this_property": ["r²SCAN single point with electric field gradients (16 atoms, 600 k-points): 15 s on 16 vCPUs (AMD EPYC).", "r²SCAN single point with electric field gradients (16 atoms, 288 k-points): 23 s on 4 vCPUs (AMD EPYC).", "r²SCAN single point (16 atoms, 288 k-points): 41 s on 4 vCPUs (AMD EPYC).", "Together these used 8.3 vCPU-minutes."]}}